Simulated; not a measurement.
{"formula": "La5RuGa2", "space_group": "Pbam", "property": "orbital make-up of the electronic states", "method": {"name": "r²SCAN, with Löwdin's projections of the states", "program": "our DFT code", "known_error": "In our tests on 61 crystals, our DFT code and VASP agreed within 0.05 eV on a centre and 1 point on a share nine times in ten, but another choice of orbitals often changes a share by 10 to 60% of itself, and typically moves a centre by 0.1 eV, or by 0.3 for an early metal's d and 0.7 for a metal's p."}, "notes": ["Our DFT code projects the states on free atoms' orbitals, made orthogonal by Löwdin's method, and our own script averages over energy, so counts and shares are approximate.", "A shell's centre is the mean energy of the middle 80% of its filled states, over all its element's atoms, and its marks are the means around their 10% and 90% points. Its count includes its share of the bonds, so a formally empty shell has one too.", "Energies are from the Fermi level, and states are counted down to −12 eV, or −17 for La 5d, Ga 4s and Ga 4p. A shell may have gaps between its marks, so its centre is a mean and needn't be a level. Weight in a distant band can pull a mark far out, and the centre too.", "Densities of states are of both spins, and are converged to about 5%, except beside narrow peaks and in dips. Those at the Fermi level are averaged over about 0.1 eV, so beside a steep edge they take in its tail.", "The rest of the states lies in shells that aren't named, such as most elements' outer s, or in no orbital, as between the atoms. Most metals' empty p shells aren't projected on, so their neighbours' counts and shares take in part of that weight.", "The d shell of La is wide enough to take in part of the neighbours' states, so its weight in the filled states and at the Fermi level can be too high.", "The f shell of La is empty in the free atom, so its count is mixed in from other states, and its weight in the filled states and at the Fermi level depends much on the projection."], "values": {"filled_shells": {"La 5d": {"electrons_per_atom": 2.1, "centre_eV": -1.45, "lower_mark_eV": -4.0, "upper_mark_eV": -0.2}, "La 4f": {"electrons_per_atom": 0.2, "centre_eV": -1.24, "lower_mark_eV": -2.9, "upper_mark_eV": -0.2}, "Ru 4d": {"electrons_per_atom": 7.4, "centre_eV": -2.15, "lower_mark_eV": -2.6, "upper_mark_eV": -1.4}, "Ga 4s": {"electrons_per_atom": 1.2, "centre_eV": -5.63, "lower_mark_eV": -6.0, "upper_mark_eV": -4.7}, "Ga 4p": {"electrons_per_atom": 2.2, "centre_eV": -1.0, "lower_mark_eV": -2.1, "upper_mark_eV": -0.2}}, "states_at_the_fermi_level_per_eV_per_atom": 0.85, "mean_states_per_eV_per_atom_in_ranges_from_the_fermi_level": {"−1.5 to 0 eV": 0.92, "−0.3 to 0 eV": 0.95, "0 to 0.3 eV": 0.87, "0 to 1.5 eV": 1.06}, "shares_at_the_fermi_level_percent": {"La 5d": 62, "Ga 4p": 19, "La 4f": 6, "Ru 4d": 4, "the rest": 9}, "states_at_the_fermi_level_per_eV_per_atom_of_its_element": {"La 5d": 0.84, "La 4f": 0.083, "Ru 4d": 0.27, "Ga 4s": 0.011, "Ga 4p": 0.65}}, "structure": {"cell": {"a": 8.089, "b": 12.216, "c": 4.765}, "sites": [["La", "2a", 0, 0, 0], ["La", "4g", 0.1434, 0.2987, 0], ["La", "4h", 0.1864, 0.5754, 0.5], ["Ru", "2c", 0, 0.5, 0], ["Ga", "4h", 0.0706, 0.8331, 0.5]], "relaxed_in": "r²SCAN", "starting_structure": "a calculated one from the Alexandria database"}, "ground_state": {"method": "r²SCAN", "program": "our DFT code", "energy_above_hull_meV_per_atom": 2, "magnetic_order": "none"}, "notes_on_the_results": {"notes": ["Within 1.5 eV of the Fermi level the density of states, per eV and atom and averaged over about 0.1 eV, is highest (1.50) at +1.40 eV. Within 1.5 eV of the Fermi level it is lowest (0.74) at −1.20 eV."]}, "run_times": {"this_property": ["Our DFT code, r²SCAN single point with density of states (16 atoms, 120 k-points, 672-point k-mesh for the density of states): 59 s on 16 vCPUs (AMD EPYC)."]}}